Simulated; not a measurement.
{"formula": "La2N2Se", "space_group": "C2/c", "property": "Seebeck coefficient against doping and temperature", "of": {"carriers": "holes"}, "method": {"name": "Boltzmann equation at a constant relaxation time, on r²SCAN's bands with spin–orbit coupling", "program": "The DFT code and BoltzTraP2 26.3.1", "known_error": "In our tests on 18 doped crystals with gaps under 1 eV in r²SCAN, it missed 76 measured coefficients by 24 μV/K in the median, and nine in ten by under 100."}, "notes": ["BoltzTraP2 interpolated the bands from 498 k-points that symmetry leaves distinct, and misses further points near the edges by about 3 meV.", "Each mass is that of one parabolic band with as many holes and the same conductivity or Seebeck coefficient. Those are of the holes alone, and count the undoped crystal's own among them.", "While one sign of carrier conducts, the coefficient depends on how the relaxation time changes with energy, and not on its length. The second set of values has scattering in proportion to the density of states, which in doped crystals missed measurements by more, nearly always falling short, and sometimes had the wrong sign.", "The highest power factor is sought among the dopings of 10¹⁷ to 10²¹ per cm³ that give the coefficient the carriers' own sign, and leave the Fermi level within 0.5 eV of the gap.", "Doping only moves the Fermi level in the static crystal's bands, which is crude at 10²¹ per cm³. Phonon drag and polarons are left out, and whether the crystal can be so doped or so heated isn't calculated."], "caution": "Some of these results are doubtful; see the notes after them.", "structure": {"cell": {"a": 14.236, "b": 4.257, "c": 6.76, "beta": 100.94}, "sites": [["La", "8f", 0.1474, 0.2162, 0.148], ["N", "8f", 0.2226, 0.3677, 0.5305], ["Se", "4e", 0, 0.7237, 0.25]], "relaxed_in": "r²SCAN", "starting_structure": "a calculated one from the Alexandria database"}, "values": {"net_doping_per_cm3": [1e+18, 1e+19, 1e+20, 1e+21], "seebeck_coefficient_microvolt_per_K": {"300 K": [616, 418, 226, 59], "600 K": [692, 496, 300, 119], "900 K": [281, 518, 342, 152]}, "seebeck_coefficient_with_scattering_by_density_of_states_microvolt_per_K": {"300 K": [559, 362, 176, 44], "600 K": [646, 460, 267, 112], "900 K": [-28, 467, 327, 156]}, "seebeck_coefficient_by_axis_microvolt_per_K": {"best conducting": {"300 K": [619, 421, 228, 62], "600 K": [699, 501, 305, 126], "900 K": [510, 538, 349, 159]}, "second": {"300 K": [602, 404, 213, 40], "600 K": [664, 470, 273, 81], "900 K": [-164, 450, 305, 111]}, "third": {"300 K": [633, 435, 243, 69], "600 K": [683, 504, 306, 103], "900 K": [-252, 382, 330, 124]}}, "conductivity_over_relaxation_time_1e18_per_ohm_m_s": {"300 K": [0.038, 0.38, 3.8, 31], "600 K": [0.034, 0.34, 3.3, 29], "900 K": [0.083, 0.32, 3.1, 29]}, "conductivity_over_relaxation_time_by_axis_1e18_per_ohm_m_s": {"best conducting": {"300 K": [0.089, 0.89, 8.9, 74], "600 K": [0.081, 0.81, 8.0, 73], "900 K": [0.17, 0.78, 7.6, 73]}, "second": {"300 K": [0.022, 0.22, 2.1, 15], "600 K": [0.017, 0.17, 1.6, 12], "900 K": [0.057, 0.14, 1.3, 10]}, "third": {"300 K": [0.0037, 0.037, 0.38, 3.9], "600 K": [0.0037, 0.037, 0.37, 3.4], "900 K": [0.025, 0.039, 0.34, 3.0]}}, "undoped_seebeck_coefficient_microvolt_per_K": {"600 K": 21, "900 K": 74}, "undoped_seebeck_coefficient_with_scattering_by_density_of_states_microvolt_per_K": {"600 K": -530, "900 K": -202}, "undoped_seebeck_coefficient_by_axis_microvolt_per_K": {"best conducting": {"600 K": 476, "900 K": 393}, "second": {"600 K": -522, "900 K": -381}, "third": {"600 K": -496, "900 K": -358}}, "undoped_conductivity_over_relaxation_time_1e18_per_ohm_m_s": {"600 K": 0.0023, "900 K": 0.075}, "undoped_conductivity_over_relaxation_time_by_axis_1e18_per_ohm_m_s": {"best conducting": {"600 K": 0.0037, "900 K": 0.13}, "second": {"600 K": 0.0022, "900 K": 0.065}, "third": {"600 K": 0.001, "900 K": 0.029}}, "undoped_carriers_of_each_sign_per_cm3": {"600 K": 3.4e+16, "900 K": 1.3e+18}, "fermi_level_below_the_valence_band_top_eV": {"300 K": [-0.12, -0.06, 0.01, 0.13], "600 K": [-0.3, -0.18, -0.05, 0.11], "900 K": [-0.44, -0.31, -0.13, 0.09]}, "conductivity_mass_in_electron_masses": {"300 K": [0.74, 0.74, 0.74, 0.91], "600 K": [0.83, 0.83, 0.84, 0.96], "900 K": [0.91, 0.91, 0.92, 0.99]}, "seebeck_mass_in_electron_masses": {"300 K": [2.6, 2.6, 2.6, 2.0], "600 K": [2.4, 2.4, 2.4, 2.2], "900 K": [2.2, 2.2, 2.2, 2.1]}, "highest_power_factor_over_relaxation_time_1e10_W_per_m_K2_s": {"300 K": 22, "600 K": 45, "900 K": 67}, "doping_at_that_power_factor_per_cm3": {"300 K": 3e+20, "600 K": 5e+20, "900 K": 8e+20}, "seebeck_coefficient_at_that_power_factor_microvolt_per_K": {"300 K": 154, "600 K": 165, "900 K": 167}, "gap_of_these_bands_eV": 0.86}, "ground_state": {"method": "r²SCAN", "program": "dft", "energy_above_hull_meV_per_atom": 0, "magnetic_order": "none"}, "notes_on_the_results": {"notes": ["The undoped crystal's own electrons and holes change the coefficient by 10 μV/K or more up to 10¹⁹ per cm³ at 900 K, and the second set's often at heavier doping and lower temperature too. Those values hang on the gap, and on giving electrons and holes the same relaxation time. r²SCAN usually makes a gap too narrow. HSE06 gives these bands a gap of 1.28 eV.", "The bands have a gap of 0.86 eV, against a gap of 0.86 eV without spin–orbit coupling. r²SCAN puts empty f bands too low and filled ones too high, so these results would be unreliable if the narrow f bands of La lay near a band edge, which this calculation doesn't tell.", "Within 0.3 eV of their top, the valence bands have maxima at a point near k = (1, 0.44, 0) (2 valleys). Here k is in the reciprocal axes of the conventional cell. Valleys with a barrier of under 15 meV between them count as one.", "The undoped values hang on the gap, and the coefficient above all on the assumption that electrons and holes have the same relaxation time. At 600 and 900 K the two sets disagree even in its sign, so the bands alone don't settle it. At 600 K they hold only for a perfect crystal, since a real one's defects can outnumber so few carriers. At 300 K the gap is too wide for the sums to give them.", "The values without an axis are for grains of all orientations side by side. In so low a symmetry the axes are the conductivity's principal ones, which are found anew at each doping and temperature. It can conduct under 5% as well along the third as it does at best, so the coefficient there is of little use, and a few carriers of the other sign can set it.", "The remaining notes are on the crystal's structure and ground state.", "At its size, the gap in r²SCAN is typically 20 to 40% too narrow, by our tests, and can be under half the real one."]}, "run_times": {"this_property": ["r²SCAN+SOC single point with band energies, 3 runs (10 atoms, 120 k-points): from 22 s (bands at 58 k-points) to 87 s (bands at 202 k-points) on 16 vCPUs, summing to 2.8 min.", "BoltzTraP2, band interpolation and Boltzmann transport (10 atoms, 6 bands, 498 irreducible k-points): 5 s on 4 vCPUs (AMD EPYC).", "BoltzTraP2, band interpolation and search for valleys (10 atoms, 6 bands, 498 irreducible k-points): 4 s on 4 vCPUs (AMD EPYC).", "Together these used 46 vCPU-minutes."]}}